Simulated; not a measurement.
{"formula": "Ag7Sb", "space_group": "Fm-3m", "property": "optical response and colour of a metal", "method": {"name": "r²SCAN", "program": "dft", "known_error": "In our tests on 21 metals, its reflectance near 633 nm missed the measured one by 4 percentage points in the median, but by 19 to 28 in copper, TiN and AuAl₂, and in an earlier test by 38 in VN."}, "notes": ["The spectrum is that of independent particles, without local fields or spin–orbit coupling. The free electrons' damping isn't calculated, but taken as 0.1 eV. The transitions between bands are smeared by 0.1 eV, and their lifetimes, which would smooth peaks and dips, are left out.", "A reflectance is a flat surface's at normal incidence, and the colour is that of its mirror reflection in daylight. They and ε are means over polarisations. The film is free-standing and has that mean ε, and the sunlight is AM1.5G. The sphere is far smaller than the wavelength, and a value for a range is a mean over photon energy.", "r²SCAN puts the filled d bands of Ag too high, so any transitions from them begin too low, in a true metal by some tenths of an eV.", "The lowest plasmon is taken as the first energy at which ε₁ rises through zero with an ε₂ under 2, or under 5 if that zero is sharp."], "values": {"unscreened_plasma_energy_of_free_electrons_eV": 6.02, "lowest_plasmon_eV": null, "interband_onset_eV": null, "reflectance_percent": {"450 nm": 69, "550 nm": 77, "633 nm": 82, "650 nm": 82}, "permittivity_at_633_nm": {"ε1": -19, "ε2": 10}, "interband_ε2": {"0.5 eV": 103, "0.75 eV": 84, "1 eV": 66, "1.25 eV": 37, "1.5 eV": 16, "2 eV": 9.3, "3 eV": 5.7, "5 eV": 3.6}, "plasmonic_quality_−ε1/ε2_at_633_nm": 1.9, "colour_CIELAB": {"L*": 90, "a*": 1, "b*": 7, "C*": 7}, "sunlight_absorbed_by_an_opaque_piece_percent": 21, "daylight_through_a_10_nm_film_percent": 35, "absorption_of_a_small_sphere_in_water_um2_per_um3": {"400 to 700 nm": 22, "700 to 1350 nm": 2.0}, "mean_interband_ε2_from_800_to_2500_nm": 59}, "structure": {"cell": {"a": 8.369}, "sites": [["Ag", "4a", 0, 0, 0], ["Ag", "24d", 0, 0.25, 0.25], ["Sb", "4b", 0.5, 0.5, 0.5]], "relaxed_in": "r²SCAN", "starting_structure": "a calculated one from the Alexandria database"}, "ground_state": {"method": "r²SCAN", "program": "dft", "energy_above_hull_meV_per_atom": 51, "magnetic_order": "none"}, "notes_on_the_results": {"notes": ["The mean ε₁ first rises through zero at 7.73 eV, but with an ε₂ of 2.2 that is too damped to count as a plasmon. With such a loss a zero counts only if its width is under a fifth of its energy, and this one's width is 4.47 eV. The mean ε has no plasmon up to 22 eV.", "The mean ε₂ of the transitions between bands is already over 1 at 0.3 eV, the lowest energy that is looked at, so no onset is given.", "The absorption of a small sphere of it in water has no strong, clear peak between 0.5 and 5 eV, but rises to 108 μm² per μm³ by 5 eV. The sphere's plasmon needs ε₁ near −3.5 and a small ε₂."]}, "run_times": {"this_property": ["r²SCAN single point with independent-particle optics (8 atoms, 432 k-points, 119 bands, k·p interpolation between the k-points): 33 s on 4 vCPUs (AMD EPYC)."]}}